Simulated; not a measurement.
{"film": "amorphous In–Ga oxide (In:Ga = 1:5)", "defect": "one added H", "method": "Plane-wave PAW DFT in VASP 6.6.1, with the potentials In_d, Ga_d_GW, Zn, O and H, at 450 eV, in a periodic amorphous cell of about 72 metal atoms, made self-consistent at the one k-point (¼, ¼, ¼). Each run begins with a rough one in PBEsol, which in a charged cell gives a BRMIX warning, as it starts from neutral atoms. Every run is a single point at a structure that r²SCAN relaxed in our DFT code, in a cell that a learned potential had quenched. A defect's structure is a minimum from a search about one site. It needn't be the lowest there, nor its charge the stable one. The cell has one defect for about 100 O, and a uniform background cancels any charge. Its O are matched to the perfect film's by the least movement, which also names any vacant site, and a distance from the defect is from the nearest of that site and its H. r²SCAN and LAK are meta-GGAs, and HSE06 is a screened hybrid. A shift is a core electron's binding energy, as XPS sees it, less its element's mean in the perfect cell. An initial-state shift has no hole, and is that of the depth of r²SCAN's 1s level, for the metals too. A shift with the hole comes from the cost in total energy of taking an electron from one atom's O 1s, In 3d, Ga 2p or Zn 2p shell and out of the cell, while the valence electrons relax, without spin, and the atoms and the other core electrons are held. That cost less the 1s level's depth is set against its mean over eight O, or two atoms of that metal, drawn at random from the perfect cell, and the difference is added to the initial-state shift. A defect's cell is aligned with the perfect one on the levels of the half of the atoms that lie furthest from the defect. The atoms described are any hydroxyl's O, the nearest metal to any H on metal and, where electrons are trapped, the nearby metal or pair of metals whose spheres gain most s electrons in r²SCAN. Beside an H, those must also match the metals that hold the electrons in our DFT code. If that leaves no O or no metal, the most changed one is added, which is that within 4 Å whose 1s level the defect moves most, up or down. In, Ga and Zn count as bonded to O within 2.65, 2.35 and 2.5 Å, and to H within 2.45, 2.2 and 2.25, and H to O within 1.3.", "film's_making": "The film is modelled by 8 cubic, periodic and stoichiometric cells of 180 atoms, with no surface and no hydrogen of their own. A learned potential cooled each from a melt, at 10 K/ps from 1,900 to 700 K, at no pressure. r²SCAN relaxed the cells to zero pressure, though a cube keeps a shear stress of about 1 GPa, and aged them: it put a vacancy (neutral, and +2) or a proton at each O, or a hydride beside each metal atom, relaxed, undid that and relaxed again, and kept any form that was over 0.04 eV lower with no O–O or metal–metal bond. A wider search can still find lower ones. A sputtered or ALD film isn't made so, and its structure may differ.", "known_errors": "An initial-state shift can have the wrong sign beside a defect: in our first 450 or so defects, r²SCAN's hole added 0.4 to 1.0 eV at a hydroxyl, and took 0.3 to 1.0 eV from a metal with trapped electrons, 0.2 ± 0.1 from a hydride's metal and 0.1 ± 0.2 from an O beside a vacancy. Beside a charged defect that was alone, with no free carriers, the shifts would be roughly 0.2 eV higher for each positive charge and lower for each negative one, which can be 100% of them, and that isn't added. The few drawn atoms leave the zero of the shifts with a hole unsure by about 0.04 eV, or 8% of a shift of 0.5 eV. In five defects' cells, a cutoff of 600 eV or four k-points moved r²SCAN's shifts by at most 0.01 eV, or 2% of their mean size. Between gases, such shifts were within about 5% of those of PySCF with all electrons, though each metal had only two or three gases. No larger cell was tried, and no second code has repeated a film.", "lab_check": "Against hydroxyls' measured O 1s shifts in eight crystalline hydroxides and oxyhydroxides, r²SCAN's were 14% (0.16 eV) off on average, mostly too small, which passes our bar of 25%. LAK's and HSE06's were 12% off. In amorphous InGaZnO₄, ZnGa₂O₄ and ZnAl₂O₄, seven separations of O 1s from a metal's line, less the same in that metal's own oxide, were 92% (0.23 eV) off in r²SCAN, which misses that bar, though the sources themselves scatter by 0.1 to 0.3 eV. The shifts of metal–metal bonds in GaSe and InSe had the right sign and were 33% too small, but are too few for a test. No shift at a vacancy or a hydride was checked.", "series": "XPS shifts: added H atoms in amorphous In–Ga oxide (In:Ga = 1:5)", "cell": {"name": "cell 8, site 93", "atoms_with_no_defect": "In12 Ga60 O108", "side_Å": 12.98, "film's_density_g/cm³": 5.5}, "charge": "−1", "hydrogen_is": "a hydroxyl", "atoms_within_4_Å_of_the_defect_or_described_below,_by_their_numbers_in_this_cell,_xyz_in_Å": "H 180: 0.00 0.00 0.00; O 144: 0.50 0.18 0.83; O 82: -1.24 -0.20 -1.27; Ga 47: 1.76 -1.16 1.08; O 76: 0.75 1.87 -1.41; In 2: -1.25 1.08 2.05; Ga 32: -0.46 -1.53 -2.22; Ga 51: -2.85 -0.30 -0.20; Ga 21: 1.12 2.66 0.16; O 169: -2.29 -1.67 0.98; In 0: -1.28 1.92 -1.93; O 128: -2.63 1.66 -0.23; O 136: 1.29 -1.16 -2.59; O 107: 0.83 -2.78 1.28; O 93: -0.12 2.86 1.45; O 75: 3.17 -0.78 -0.06; O 125: -0.35 -3.19 -1.37; O 114: 2.88 2.19 0.52; In 1: 1.57 0.91 -3.18; Ga 24: 3.68 0.91 -0.60; O 143: 2.50 -1.01 2.79; O 85: 0.22 0.95 3.86", "about_this_form": ["Its H is bonded as at charge +1, and metals nearby trap the two further electrons. Except in Ga-rich films with no In, such forms nearly always lie over their site's form at +1 in HSE06, even with the Fermi level at the conduction edge."], "atoms": [{"line": "O 1s of atom 144", "is": "a hydroxyl's O", "neighbours_(and_how_many_O_each_metal_has)": "Ga at 1.86 Å (4 O), In at 2.32 Å (4 O); H at 0.989 Å", "from_the_defect_Å": 0.99, "in_the_perfect_film": "Ga at 1.82 Å (4 O), Ga at 1.90 Å (4 O), In at 2.14 Å (5 O)", "moved_from_there_Å": 0.28, "initial-state_shift_in_r²SCAN_eV": 0.48, "of_which_the_change_from_the_perfect_film_eV": 0.59, "shift_with_the_hole_eV": {"r²SCAN": 0.89, "LAK": 1.01, "HSE06": 0.86}}, {"line": "In 3d of atom 2", "is": "a metal with a share of the trapped electrons", "neighbours": "O at 2.19, 2.22, 2.32 and 2.33 Å; nearest metal Ga at 2.78 Å", "from_the_defect_Å": 2.63, "in_the_perfect_film": "O at 2.07, 2.13, 2.14, 2.14 and 2.16 Å; nearest metal Ga at 2.93 Å", "moved_from_there_Å": 0.28, "s_electrons_gained_in_r²SCAN": 0.2, "initial-state_shift_in_r²SCAN_eV": 0.06, "of_which_the_change_from_the_perfect_film_eV": -0.17, "shift_with_the_hole_eV": {"r²SCAN": -0.54, "LAK": -0.51, "HSE06": -0.61}}], "other_atoms_within_4_Å": {"columns": "the atom (and its neighbours), its distance from the defect in Å, its initial-state shift in r²SCAN, and the change in that from the perfect film, in eV", "rows": ["O 82 (InGa2) 1.79 -0.27 0.14", "Ga 47 (4 O) 2.37 0.31 0.10", "O 76 (In2Ga) 2.46 -0.56 -0.11", "Ga 32 (4 O) 2.74 -0.10 0.05", "Ga 51 (5 O) 2.87 -0.44 0.02", "Ga 21 (4 O) 2.89 0.02 0.24", "O 169 (InGa2) 3.00 -0.56 -1.21", "In 0 (6 O) 3.01 -0.17 0.14", "O 128 (InGa2) 3.12 -0.05 0.30", "O 136 (InGa2) 3.12 -0.38 -0.06", "O 107 (Ga3) 3.17 0.26 -0.15", "O 93 (InGa2) 3.20 0.09 0.10", "O 75 (InGa2) 3.26 -0.05 -0.02", "O 125 (In2Ga) 3.49 0.17 0.10", "O 114 (Ga3) 3.66 0.26 -0.07", "In 1 (6 O) 3.66 -0.54 0.03", "Ga 24 (4 O) 3.83 -0.19 0.04", "O 143 (Ga3) 3.88 0.47 0.16", "O 85 (InGa2) 3.98 0.26 -0.19"]}, "initial-state_shifts_in_r²SCAN_of_the_cell's_107_O_other_than_a_hydroxyl's": {"mean_change_from_the_perfect_film_of_the_12_within_4_Å_eV": -0.08, "greatest_eV": {"here": 0.99, "at_the_same_sites_in_the_perfect_film": 0.89}, "number_over_+0.8_eV": {"here": 1, "at_the_same_sites_in_the_perfect_film": 1}}, "rough_addition_to_the_shifts_beside_the_defect_if_it_were_alone,_with_no_background_or_free_carriers,_as_a_point_charge_in_the_film's_calculated_static_permittivity_eV": -0.22, "mean_seconds_for_one_hole_on_16_vCPUs,_with_the_last_two_starting_from_r²SCAN's_orbitals": {"the start in PBEsol": 270, "r²SCAN": 456, "LAK": 510, "HSE06": 3326}, "run_times": ["r²SCAN ground state, with core levels and field gradients, in VASP, 2 runs (180 to 181 atoms): 687 to 735 s each on 16 vCPUs (Intel Xeon).", "single points with a core hole in r²SCAN, then LAK, then HSE06, in VASP, 2 runs (181 atoms): 4,449 to 4,679 s each on 16 vCPUs (Intel Xeon).", "LAK ground state, with core levels and field gradients, in VASP (181 atoms): 936 s on 16 vCPUs (AMD EPYC).", "HSE06 ground state, with core levels and field gradients, in VASP (181 atoms): 2,828 s on 16 vCPUs (Intel Xeon)."]}